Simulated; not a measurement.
{"property": "adsorption energy", "adsorbate": "Mo(CO)6", "adsorbate_name": "hexacarbonylmolybdenum", "adsorbate_formula": "C6MoO6", "surface": "bare TiN(100)", "series": ["Adsorption of the metal carbonyls on bare TiN(100), changing the metal", "Adsorption of compounds of Mo on bare TiN(100), changing the ligands", "Adsorption of Mo(CO)6 on the bare (100) faces of cubic nitrides and carbides, changing the compound", "Adsorption of Mo(CO)6 on the metals, nitrides and oxides that meet in selective deposition, changing the surface"], "definition": "The energy of the slab with one adsorbate, less those of the relaxed clean slab and the free adsorbate, so that a negative one means binding. It has no zero-point, thermal or spin–orbit term.", "method": "Plane-wave PAW DFT, with a dipole correction and Gaussian smearing of 0.2 eV, extrapolated to none. r²SCAN+rVV10 relaxed the slabs at a cutoff of 570 eV with a shifted 2×2 mesh, and their energies are single points with a Γ-centred 3×3 mesh. rev-vdW-DF2 and vdW-DF2 each relaxed the lowest structure and its references again, with no search of its own (so a looser form may be lower in it) and with the slab scaled to its own lattice, at 510 eV (570 for vdW-DF2). The free adsorbate is in a box, at Γ with 0.01 eV of smearing, relaxed from a conformer that the learned potential OrbMol chose. The DFT code's cutoffs are the middle of a smooth edge, and its single points have its search for lower electronic states. The slab's runs have no spin, and that with the adsorbate was tested for a magnetic state.", "slab": "The slab was cut from the bulk crystal, with 4 atomic layers. The lowest 2 are held at the bulk's places. Its cell has 52 Ti and 52 N, and one adsorbate on one side, which is 0.86 per nm².", "search": "The learned potential PET-MAD with D3 and another learned potential proposed poses from 240 starts and 64 further moves. DFT took a few steps in 10 trials, and went on to relax 3. The search was for the whole molecule, and didn't look for its reactions, whose products may lie much lower. Starts were put in contact, so a barrier may lie between the gas and a structure here.", "known_errors": "Against 5 measured energies of small molecules on RuO₂, IrO₂ and TiN, r²SCAN+rVV10 failed our check. It missed them by 0.47 eV on average (41% of their mean), mostly binding too strongly. The other methods' errors in the energies were 31% in rev-vdW-DF2, 17% in vdW-DF2 and 36% in RPBE. None of those adsorbates had Mo. Against the RPA on its own structures, on Cu, Ru, Mo and TiN, r²SCAN+rVV10 bound molecules more strongly by 0.42 eV on average (44%, in 38 cases), and atoms and radicals by 0.45 eV (12%, in 17). rev-vdW-DF2 did so by 21% and 13%. In 70 random cases, two searches that were at least as thorough as this one differed by over 0.05 eV in five (by up to 1.2 eV, or about 50%), and in a sixth only one of them found a minimum with the molecule whole. So a lower structure is missed in a few per cent or more. In 25 cases, 1.3 to 2 times the area moved the energy by 0.02 eV on average (1%), and 0.19 at most. On ten metallic faces two more held layers moved CO's and O's energies by 0.06 eV on average (2%), and by 0.13 at most. ", "adsorption_energy_eV": {"r²SCAN+rVV10": -1.65, "rev-vdW-DF2": -1.1, "vdW-DF2": -0.81}, "agreement": "The 3 functionals agree on the sign. They span 0.84 eV, or 51% of r²SCAN+rVV10's value.", "log10_of_the_desorption_rate_per_s": {"about": "Only an estimate, which takes the binding energy for the barrier. Its prefactor of 1e16 per second is assumed, and could be off by two or three powers of ten. Each 0.1 eV of error in the energy is about another, and r²SCAN+rVV10 mostly binds too strongly, so the true rate is probably higher, and may lie outside the range. A reaction may come first.", "150 °C": {"r²SCAN+rVV10": -4, "range_over_the_functionals": [-4, 6]}, "300 °C": {"r²SCAN+rVV10": 1, "range_over_the_functionals": [1, 9]}}, "in_r²SCAN+rVV10": {"geometry": {"about": "A bond here is a distance within 0.4 Å of the sum of two covalent radii, or 0.3 Å with H.", "binding": "1 of its C is bonded to 1 Ti of the surface; 4 of its O are each bonded to 1 Ti of the surface.", "bonds_to_the_surface": {"adsorbate C (which had bonds to 1 Mo and 1 O) to surface Ti (which had 5 N among its neighbours)": {"ang": [2.12], "bond_index_ICOBI": [0.66]}, "adsorbate O (which had bonds to 1 C) to surface Ti (which had 5 N among its neighbours)": {"ang": [2.11, 2.25, 2.45, 2.46], "bond_index_ICOBI": [0.35, 0.2, 0.14, 0.14]}}, "height_of_its_lowest_C_over_the_outermost_N_and_Ti_ang": 1.92, "its_most_changed_bonds_free_and_adsorbed_ang": {"Mo–C": [[2.054, 2.238], [2.054, 1.968], [2.054, 2.096], [2.054, 2.013]], "C–O": [[1.141, 1.235], [1.141, 1.176], [1.141, 1.167], [1.141, 1.167]]}, "angles_free_and_adsorbed_deg": {"at its bonded C": [[180.0], [126.2]]}, "largest_move_in_the_slab_but_for_H_ang": {"Ti": 0.27}, "shortest_distance_to_its_periodic_images_ang": 6.67}, "parts_of_the_energy_eV": {"straining_the_slab": 0.93, "straining_the_adsorbate": 1.93, "joining_the_two_in_those_shapes": -4.51}, "rVV10's_term_within_the_whole_eV": -0.74, "bader_charges_e": {"net_on_the_adsorbate's_atoms": -1.3, "at_its_closest_bonds_before_and_after": {"adsorbate C (which had bonds to 1 Mo and 1 O)": [0.93, 0.42], "adsorbate O (which had bonds to 1 C)": [-1.18, -1.26], "surface Ti (which had 5 N among its neighbours)": [1.84, 1.84]}}, "dipole_of_the_free_adsorbate_debye": 0.0, "work_function_clean_and_covered_eV": [2.78, 3.82], "d_band_centre_of_the_clean_site_from_the_fermi_level_eV": {"Ti": 0.83}, "other_relaxed_structures": [{"binding": "3 of its O are each bonded to 1 Ti of the surface; 1 of its C is bonded to 1 N of the surface; its Mo is bonded to 1 Ti of the surface.", "closest_bonds": ["adsorbate O (which had bonds to 1 C) to surface Ti (which had 5 N among its neighbours), 2.04 Å", "adsorbate C (which had bonds to 1 Mo and 1 O) to surface N (which had bonds to 5 Ti), 1.39 Å"], "energy_from_the_same_zero_eV": -1.42}], "structure": {"about": "In Å, from the slab's nearest atom, with z along the outward normal.", "cell_ang": [[10.77, 0.0, 0.0], [0.0, 10.77, 0.0], [0.0, 0.0, 27.0]], "adsorbate": ["Mo 2.73 -1.82 3.55", "C 3.71 -0.14 3.01", "O 4.21 0.73 2.40", "C 1.28 -0.84 4.71", "O 0.49 -0.30 5.32", "C 3.62 -2.40 5.29", "O 4.12 -2.73 6.26", "C 1.47 -0.98 1.90", "O 0.44 -0.31 2.04", "C 4.18 -2.79 2.64", "O 5.09 -3.40 2.20", "C 1.56 -3.37 3.02", "O 0.95 -4.16 2.42"], "nearest_atoms_of_the_slab": ["Ti 0.00 0.00 0.00", "Ti 2.48 -1.66 0.16", "Ti 5.02 -3.35 -0.05", "Ti 4.21 0.82 -0.04", "Ti 0.86 -4.20 -0.04", "N 0.40 -2.15 -0.05", "N 2.14 0.46 -0.04", "N 7.09 -2.93 0.02", "N 5.43 -5.43 0.02", "N 4.61 -1.26 0.02", "N 2.94 -3.78 0.02", "N 6.27 1.22 0.03", "N 1.28 -6.25 0.03", "N -2.04 -0.44 0.04", "N -0.38 2.05 0.04", "N 3.77 2.88 0.04", "N -1.22 -4.59 0.03", "Ti 7.50 -5.00 -0.11", "Ti -1.62 -2.52 -0.11", "Ti 1.70 2.46 -0.11", "Ti 6.68 -0.86 -0.11", "Ti 3.35 -5.83 -0.10"]}}, "as_the_other_functionals_relaxed_it": {"rev-vdW-DF2": {"lattice_longer_by_percent": 0.1, "bond_from_its_C_to_Ti_ang": 2.16}, "vdW-DF2": {"lattice_longer_by_percent": 2.5, "binding": "1 of its C is bonded to 1 Ti of the surface; 3 of its O are each bonded to 1 Ti of the surface.", "bond_from_its_C_to_Ti_ang": 2.21}}, "orbital_levels_from_the_vacuum_eV": {"about": "An empty level within 1.2 eV of the vacuum is left out.", "r²SCAN+rVV10": {"free_adsorbate": {"highest_filled": -6.56, "lowest_empty": -2.65}}}, "runs_below": "They are those on the slab with its adsorbate, and any that ran out of memory. The references' had like inputs, and are left out with their warnings. The first steps were stopped after six on purpose, which the DFT code can call a failure.", "run_times": ["relaxations with a learned potential, and not DFT (117 atoms): 41 s on one shared H100.", "search for poses with the learned potential PET-MAD-S 1.6.0 and D3 (117 atoms): 856 s on 16 vCPUs (Intel Xeon).", "r²SCAN+rVV10 first steps from several poses in the DFT code, 3 runs (117 atoms): 547 to 853 s each on 8 vCPUs (AMD EPYC).", "r²SCAN+rVV10 relaxation, 3 runs (117 atoms): 81 to 489 s each on 8 vCPUs (AMD EPYC).", "r²SCAN+rVV10 single point, 2 runs (117 atoms): 236 to 872 s each on 16 vCPUs (AMD EPYC).", "run in the DFT code that needed more memory: 362 s on 8 vCPUs (AMD EPYC).", "rev-vdW-DF2 relaxation (117 atoms): 458 s on 8 vCPUs (AMD EPYC).", "rev-vdW-DF2 single point (117 atoms): 57 s on 16 vCPUs (AMD EPYC).", "vdW-DF2 relaxation (117 atoms): 690 s on 8 vCPUs (AMD EPYC).", "vdW-DF2 single point (117 atoms): 115 s on 16 vCPUs (AMD EPYC)."]}